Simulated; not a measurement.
{"formula": "Zr2MoCu", "space_group": "P4/mmm", "property": "relaxed structure and formation energy", "method": {"name": "r²SCAN", "program": "dft", "known_error": "On alloys and other crystals with few anions or none in our tests, it missed measured formation enthalpies by 0.05 eV per atom and volumes by 1.5% on average. Its competing phases and elements may have used any of our builds. Put on one zero, their energies agreed within 0.13 meV per atom in nine of ten, but about one magnetic run in fifty ended in another state."}, "notes": ["A learned potential took the relaxation's first steps, and DFT finished it. No distortion of lower symmetry was looked for, except any that an order of spins or orbitals brings, so the crystal may be unstable against one.", "The hull is built from a list of measured and predicted phases of these elements, in the same method. Most of those were relaxed by a learned potential and then loosely by DFT, which in a few left the potential's cell as it was.", "In our tests the cohesive energies of 22 transition metals missed by 0.4 eV per atom on average, and a compound carries its elements' errors in proportion.", "The states at the Fermi level are averaged over about 0.1 eV.", "The formation energy is relative to ω-Zr (lower in r²SCAN than its usual form), bcc Mo and fcc Cu.", "Our list of phases has no other structure of this formula, so none was compared."], "values": {"formation_energy_eV_per_atom": -0.091, "energy_above_hull_meV_per_atom": 47, "cohesive_energy_eV_per_atom": 5.32, "band_gap_eV": 0.0, "states_at_fermi_level_per_eV_per_atom": 0.83, "unenhanced_sommerfeld_coefficient_mJ_per_K2_per_mol_of_atoms": 1.95, "density_g_per_cm3": 7.89, "volume_Å3_per_atom": 17.99, "magnetic_order": "none", "dimensions_of_bonding": 3, "is_polar": false, "nearest_neighbours_Å": {"Zr–Mo": 2.85, "Zr–Cu": 2.88}, "neighbours": {"Zr": "4 Mo at 2.85 Å, 4 Cu at 2.88 Å and 6 Zr (1 at 3.12, 1 at 3.22 and 4 at 3.37 Å)", "Mo": "8 Zr at 2.85 Å, 2 Cu at 3.17 Å and 4 Mo at 3.37 Å", "Cu": "8 Zr at 2.88 Å, 2 Mo at 3.17 Å and 4 Cu at 3.37 Å"}, "lowest_mixture_of_other_formulas": [{"formula": "Zr2Cu", "space_group": "I4/mmm", "share_of_atoms": 0.462, "formation_energy_eV_per_atom": -0.128, "structure_is_from": "the Materials Project"}, {"formula": "ZrMo2", "space_group": "Fd-3m", "share_of_atoms": 0.375, "formation_energy_eV_per_atom": -0.13, "structure_is_from": "the Materials Project"}, {"formula": "Zr7Cu10", "space_group": "Cmce", "share_of_atoms": 0.164, "formation_energy_eV_per_atom": -0.183, "structure_is_from": "the Materials Project"}], "energy_above_that_mixture_meV_per_atom": 47}, "structure": {"cell": {"a": 3.369, "c": 6.339}, "sites": [["Zr", "2g", 0, 0, 0.2461], ["Mo", "1c", 0.5, 0.5, 0], ["Cu", "1d", 0.5, 0.5, 0.5]], "relaxed_in": "r²SCAN", "before_relaxation": {"source": "a calculated one from the Alexandria database", "space_group": "P4/mmm", "cell": {"a": 3.387, "c": 6.384}, "sites": [["Zr", "2g", 0, 0, 0.2448], ["Mo", "1c", 0.5, 0.5, 0], ["Cu", "1d", 0.5, 0.5, 0.5]]}}, "notes_on_the_results": {"notes": ["No lower state came from starting with parallel or opposed spins. The first, coarse run had moments, which died in the relaxation."]}, "run_times": {"relaxation_and_ground_state": ["The learned potential PET-MAD, first guess at the structure, which DFT may not use (4 atoms): 10 s on 4 vCPUs (AMD EPYC).", "r²SCAN single point, 17 runs: from 7 s (4 atoms, 432 k-points, light settings) to 35 s (8 atoms, 216 k-points, spin-polarised, light settings) on 4 vCPUs (Intel Xeon), summing to 4.7 min.", "r²SCAN relaxation, 2 runs (4 atoms, 512 k-points, spin-polarised, 5 steps): 29 to 34 s each on 4 vCPUs (Intel Xeon).", "r²SCAN relaxation (4 atoms, 2,800 k-points, 4 steps): 12 s on 16 vCPUs (Intel Xeon).", "r²SCAN single point with band energies (4 atoms, 576 k-points, bands at 269 k-points): 12 s on 4 vCPUs (Intel Xeon).", "Together these used 28 vCPU-minutes."]}}